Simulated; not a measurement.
{"formula": "YAgMgF6", "space_group": "P4_2nm", "property": "band gap", "method": {"name": "HSE06, without phonons or spin–orbit coupling, but for the values that name the coupling", "program": "dft", "known_error": "In our tests on ten ionic halides to which it gave 4 to 6 eV, HSE06 was 1.1 to 2.6 eV narrower than the measured band gap."}, "structure": {"cell": {"a": 5.111, "c": 10.054}, "sites": [["Ag", "2a", 0, 0, 0], ["Y", "2a", 0, 0, 0.3283], ["Mg", "2a", 0, 0, 0.6669], ["F", "4c", 0.1736, 0.1736, 0.5092], ["F", "4c", 0.2011, 0.2011, 0.8031], ["F", "4c", 0.2267, 0.2267, 0.1856]], "relaxed_in": "r²SCAN", "starting_structure": "a calculated one from the Alexandria database"}, "values": {"band_gap_eV": 4.93, "gap_type": "indirect", "valence_top_at": "R", "conduction_bottom_at": "Γ", "least_direct_gap_eV": 5.16, "least_direct_gap_at": "Γ", "band_gap_with_spin_orbit_eV": 4.87}, "ground_state": {"method": "r²SCAN", "program": "dft", "energy_above_hull_meV_per_atom": 92, "band_gap_eV": 3.4, "magnetic_order": "none"}, "notes_on_the_results": {"notes": ["The gap with spin–orbit coupling is HSE06's, less the 0.06 eV that the coupling takes from the gap in r²SCAN on this structure."]}, "run_times": {"this_property": ["HSE06 single point with band energies (18 atoms, 18 k-points, bands at 4 k-points): 18 s on 16 vCPUs (AMD EPYC).", "r²SCAN+SOC single point with band energies (18 atoms, 75 k-points, with a search for the band edges over many further k-points): 44 s on 16 vCPUs (AMD EPYC).", "Together these used 17 vCPU-minutes.", "Of these, the runs added for a study of the band edges with spin–orbit coupling (methods run: r²SCAN+SOC) used 12 vCPU-minutes.", "A calculation may also rest on runs that weren't added for it."]}}